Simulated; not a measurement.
{"subject": "Segregation of Ag in place of Al to the Σ5 (310)[001] symmetric tilt boundary of NiAl (CsCl type)", "series": ["Guests in place of Al at the Σ5 (310)[001] symmetric tilt boundary of NiAl (CsCl type), in which the guest changes", "Ag in place of Al at the grain boundaries of NiAl (CsCl type), in which the boundary changes"], "method": "Plane-wave PAW r²SCAN, at a cutoff of 480 eV, with no spin–orbit coupling, zero-point energy or entropy. The periodic cell has 168 sites and one guest for every 0.78 nm² of the boundary, 8.6 Å from its images. Its size is fixed, and its second boundary, whose atoms are held, is 13.1 Å away. The learned potential PET-MAD proposed forms at the boundary from 34 starts. r²SCAN relaxed 4 of those forms, mostly the likeliest to be lowest. The perfect crystal, in a cell of 128 sites, was searched likewise. Throughout, the perfect crystal included, the guest replaces one Al atom. It may prefer another sort of site, which isn't compared here. A guest beside a vacancy wasn't tried, and a large one may lie lower there. Relaxations ran to 0.015 eV/Å, looser than the program's default, on 5 k-points with a Gaussian smearing of 0.25 eV. Each energy is a single point on 28 k-points, at a smearing of 0.15 eV, with a search for lower electronic states, extrapolated to no smearing. In those the program solves a few k-points and interpolates to the rest, which isn't its default, and the search's trials take a coarser mesh. The other cells' meshes are about as dense. The other methods are such single points on r²SCAN's lowest structures, scaled to their own volume of NiAl: PBEsol (360 eV, lengths × 0.9993) and RPBE (360 eV, lengths × 1.0186). Neighbours are an element's atoms up to 1.25 times as far as its nearest. A Bader charge is left out where the program warned that the basins are ill-defined. A segregation energy is a form's energy less that of the guest's lowest form in the perfect crystal, so a negative one means that the boundary binds it. Whether the guest would dissolve or precipitate isn't tested.", "known_errors": "In our tests on 6 cases in conducting compounds, twice the area moved the lowest segregation energy by 0.03 eV on average (3% of the mean size, and at most 0.05 eV), and the change in the work of separation by 0.02 eV on average (2% of the mean size, and at most 0.03 eV). Harder searches on other potentials found a form over 0.05 eV lower, in the bulk or at the boundary, in 1 of 20 random cases, and on the faces in 1 of 20. The wider cells were of NiAl, RuAl and TiN, the searches were in those, ZrN and TaN, and neither had a silicide or an antisite.", "lab_check": "Too few measurements could be compared to pass or fail our segregation energies in conducting compounds. Against the only one, a loosely measured free energy in NiAl, r²SCAN bound the guest too strongly, by 438% of the measured size.", "clean_boundary": {"method": "r²SCAN", "crystal": "CsCl type", "sigma": 5, "disorientation_deg": 36.87, "energy_J_m2": 1.22, "excess_volume_A": 0.39, "work_of_separation_J_m2": 3.52, "roomiest_hole_radius_A": 2.18, "roomiest_hole_radius_in_the_bulk_A": 1.6, "repeat_in_coincidence_cells": 1, "found_by": "A search of 664 trials on interatomic potentials, ranked by the learned PET-MAD, varied the grains' slide, the boundary's number of atoms and its repeat, at the crystal's composition. r²SCAN relaxed the lowest candidates, and this is the lowest of those that ended soundly, or the simplest that ties with it."}, "in_the_perfect_crystal": [{"form": "in place of Al", "r²SCAN": {"site_without_the_guest": {"neighbours": "8 Ni at a mean 2.48 Å and 6 Al at a mean 2.86 Å", "Voronoi_volume_A3": 11.7}, "guest_to_neighbours_A": {"Ni": [2.6, 2.6, 2.6, 2.6, 2.6, 2.6, 2.6, 2.6], "Al": [2.83, 2.83, 2.84, 2.84, 2.84, 2.84]}, "guest_Voronoi_volume_A3": 12.9, "largest_move_of_the_host_A": 0.12, "guest_Bader_charge_e": -0.45}}], "at_the_boundary": [{"form": "in place of Al, 1.3 Å from the plane", "such_places_per_nm2": 7.71, "r²SCAN": {"site_without_the_guest": {"neighbours": "6 Ni at a mean 2.48 Å and 6 Al at a mean 2.79 Å", "Voronoi_volume_A3": 12.9}, "guest_to_neighbours_A": {"Al": [2.45, 2.74, 2.75, 2.84, 2.84, 2.92], "Ni": [2.6, 2.6, 2.6, 2.6, 2.72, 2.72]}, "guest_Voronoi_volume_A3": 14.0, "largest_move_of_the_host_A": 0.17, "guest_Bader_charge_e": -0.78, "segregation_energy_eV": -0.7}}, {"form": "in place of Al, on the plane (the roomiest site)", "such_places_per_nm2": 3.86, "r²SCAN": {"site_without_the_guest": {"neighbours": "8 Ni at a mean 2.59 Å and 6 Al at a mean 2.96 Å", "Voronoi_volume_A3": 13.8}, "guest_to_neighbours_A": {"Ni": [2.68, 2.69, 2.69, 2.69, 2.74, 2.74, 2.74, 2.74], "Al": [2.81, 2.82, 2.85, 2.85, 3.06, 3.06]}, "guest_Voronoi_volume_A3": 14.8, "largest_move_of_the_host_A": 0.13, "segregation_energy_eV": -0.63}}, {"form": "in place of Al, 1.9 Å from the plane", "such_places_per_nm2": 7.71, "r²SCAN": {"site_without_the_guest": {"neighbours": "8 Ni at a mean 2.51 Å and 5 Al at a mean 2.89 Å", "Voronoi_volume_A3": 12.5}, "guest_to_neighbours_A": {"Ni": [2.58, 2.58, 2.65, 2.65, 2.69, 2.69, 2.69, 2.69], "Al": [2.67, 2.84, 2.84, 2.98, 3.13]}, "guest_Voronoi_volume_A3": 14.1, "largest_move_of_the_host_A": 0.21, "segregation_energy_eV": -0.26}}, {"form": "in place of Al, 2.9 Å from the plane (the tightest site)", "such_places_per_nm2": 7.71, "r²SCAN": {"site_without_the_guest": {"neighbours": "8 Ni at a mean 2.45 Å and 6 Al at a mean 2.90 Å", "Voronoi_volume_A3": 11.5}, "guest_to_neighbours_A": {"Ni": [2.56, 2.56, 2.57, 2.57, 2.58, 2.58, 2.59, 2.59], "Al": [2.77, 2.79, 2.84, 2.84, 2.94, 3.09]}, "guest_Voronoi_volume_A3": 12.8, "largest_move_of_the_host_A": 0.14, "segregation_energy_eV": 0.27}}], "lowest_form": {"segregation_energy_eV": {"r²SCAN": -0.7, "PBEsol": -0.66, "RPBE": -0.61}, "agreement": "The methods agree on the sign. In r²SCAN, PBEsol and RPBE the boundary binds the guest. They span 0.09 eV, or 13% of the largest."}, "cohesion": {"method": "The cell is parted at the weakest cut that was found for the clean boundary (others may be as weak) by 13 Å of vacuum, with a dipole correction, and relaxed. The change in the work of separation is the guest's energy on the faces less that in its lowest form at the boundary (Rice and Wang's measure), so a positive one strengthens it and a negative one embrittles it. This is ideal brittle parting, with no plasticity, and it matters only as far as the guest gathers there. r²SCAN relaxed 3 of the potential's forms on the faces.", "lab_check": "Too few measurements could be compared to pass or fail our changes to cohesion in conducting compounds. r²SCAN had the right sign for 0 of 2 guests that mechanical tests find to strengthen NiAl's boundaries, or for 2 of 2 with the guest left where the cut finds it. No other compound was checked.", "doubts": ["Some of these results are doubtful; see the notes after them."], "with_the_guest_in_its_lowest_form_on_or_just_under_either_face": {"form": "in place of Al, 0.3 Å beyond the outermost plane of a face that ends in Al and Ni", "r²SCAN": {"site_without_the_guest": {"neighbours": "4 Ni at a mean 2.41 Å and 4 Al at a mean 2.88 Å"}, "guest_to_neighbours_A": {"Ni": [2.63, 2.63, 2.65, 2.65], "Al": [2.85, 2.85, 2.96, 3.01]}, "largest_move_of_the_host_A": 0.09, "guest_Bader_charge_e": -0.23, "change_in_work_function_eV": 0.03, "segregation_energy_eV": -1.17}, "change_in_work_of_separation_eV_per_guest": {"r²SCAN": -0.47, "PBEsol": -0.33, "RPBE": -0.61}, "at_this_coverage": {"r²SCAN": {"J_m2": -0.1, "percent_of_the_clean_work": -2.7}}, "agreement": "The methods agree on the sign. In r²SCAN, PBEsol and RPBE it lowers the work of separation of the boundary. They span 0.28 eV, or 46% of the largest."}, "with_the_guest_left_where_that_cut_finds_it": {"form": "in place of Al, 2.2 Å beneath the outermost plane of a face that ends in Ni, though open to the vacuum", "r²SCAN": {"site_without_the_guest": {"neighbours": "6 Ni at a mean 2.49 Å and 5 Al at a mean 2.89 Å"}, "guest_to_neighbours_A": {"Ni": [2.59, 2.59, 2.63, 2.63, 2.77, 2.77], "Al": [2.69, 2.86, 2.87, 3.06, 3.11]}, "largest_move_of_the_host_A": 0.14, "guest_Bader_charge_e": -0.33, "change_in_work_function_eV": 0.0, "segregation_energy_eV": -0.56}, "change_in_work_of_separation_eV_per_guest": {"r²SCAN": 0.15, "PBEsol": 0.2, "RPBE": 0.04}, "at_this_coverage": {"r²SCAN": {"J_m2": 0.03, "percent_of_the_clean_work": 0.9}}, "agreement": "In r²SCAN and PBEsol it raises the work of this parting, which isn't the easiest. In RPBE the value is within 0.05 eV of zero. They span 0.16 eV, or 80% of the largest."}, "notes_on_the_results": {"doubts": ["In r²SCAN, on the faces, the cell without the guest is magnetic, which may be an artefact."]}}, "structure": {"about": "The lowest form at the boundary, relaxed in r²SCAN, in Å, from the guest outwards. The boundary is normal to z.", "cell": [[8.591, 0.0, 0.0], [0.0, 9.056, 0.0], [0.0, 0.0, 26.144]], "atoms": "Ag 0.00 0.00 0.00; Al 0.00 0.09 2.45; Ni 1.50 0.99 -1.87; Ni -1.50 0.99 -1.87; Ni -1.54 -1.93 -0.81; Ni 1.54 -1.93 -0.81; Ni -1.53 1.85 1.27; Ni 1.54 1.85 1.27; Al 0.00 2.67 -0.65; Al 0.00 -0.90 -2.59; Al -2.84 0.04 -0.09; Al 2.84 0.04 -0.09; Al 0.00 -2.68 1.17; Al -2.87 0.07 2.47; Al 2.87 0.07 2.47; Ni -1.43 -1.80 3.18; Ni 1.43 -1.80 3.18; Al 0.00 -3.62 -1.70; Al -2.87 2.71 -0.68; Al 2.87 2.71 -0.68; Al 0.00 1.83 -3.56; Al 2.87 -0.91 -2.66; Al -2.87 -0.91 -2.66; Al -2.87 -2.66 1.20; Al 2.87 -2.66 1.20; Al 0.00 2.78 3.06; Ni -1.43 1.01 4.15; Ni 1.44 1.01 4.15; Ni 1.42 3.60 -2.55; Ni -1.42 3.60 -2.55; Ni 1.43 -2.73 -3.52; Ni -1.43 -2.73 -3.52; Ni 1.43 0.02 -4.48; Ni -1.43 0.02 -4.48; Ni 1.43 -4.51 0.03; Ni -1.44 -4.51 0.03; Ni -4.29 -1.85 -0.81; Ni -4.30 0.95 -1.79; Ni -4.30 1.75 1.19; Al 2.88 1.84 -3.58; Al -2.88 1.84 -3.58; Al 2.88 -3.65 -1.72; Al -2.88 -3.65 -1.72; Al -2.88 2.78 3.08; Al 2.89 2.78 3.08; Al 0.00 -0.85 5.03; Ni -1.44 -4.44 2.38; Ni 1.44 -4.44 2.38; Al 0.00 -3.56 4.10; Al 0.00 -1.80 -5.33; Ni -4.29 -1.80 3.20; Al -2.86 -0.86 5.04; Al 2.86 -0.86 5.04; Ni -4.29 0.99 4.18; Al -2.86 -3.56 4.12; Al 2.86 -3.56 4.12; Ni 4.30 3.60 -2.56; Ni 1.43 2.74 -5.36; Ni -1.43 2.74 -5.36; Ni 4.29 -2.73 -3.54; Ni 4.29 0.02 -4.50; Al 0.00 1.87 5.93; Ni 4.30 -4.50 0.03; Al 0.00 4.52 -4.40; Ni -1.43 3.66 4.95; Ni 1.43 3.66 4.95; Al 2.86 -1.80 -5.34; Al -2.86 -1.80 -5.34; Al 0.00 0.94 -6.29; Ni -4.29 -4.41 2.40; Ni -1.43 -2.67 5.93; Ni 1.43 -2.67 5.93; Al -2.86 1.88 5.94; Al 2.86 1.88 5.94; Al 2.86 4.52 -4.41; Al -2.86 4.52 -4.41; Al 2.86 0.94 -6.29; Al -2.86 0.94 -6.29; Ni 1.43 0.06 6.87; Ni -1.43 0.06 6.87; Ni 1.43 -3.62 -6.20; Ni -1.43 -3.62 -6.20; Ni 1.43 -0.88 -7.15; Ni -1.43 -0.88 -7.15; Ni 4.29 2.74 -5.37; Ni -4.30 3.66 4.95; Ni -4.30 -2.67 5.93; Al 0.00 -1.76 7.73; Al 0.00 3.63 -7.15; Ni 4.30 0.06 6.87; Al 0.00 -4.50 6.79; Ni 1.43 2.76 7.73; Ni -1.43 2.76 7.73; Ni 4.29 -3.62 -6.21; Ni 4.29 -0.88 -7.15; Al 2.86 -1.76 7.73; Al -2.86 -1.76 7.73; Al 0.00 -2.69 -8.03; Ni 1.43 1.86 -8.14; Ni -1.43 1.86 -8.14; Al 2.86 3.63 -7.15; Al -2.86 3.63 -7.15; Al 2.86 -4.50 6.79; Al -2.86 -4.50 6.79; Al 0.00 0.97 8.67; Al 2.86 -2.69 -8.03; Al -2.86 -2.69 -8.03; Al 0.00 0.03 -8.96; Al 2.86 0.97 8.67; Al -2.86 0.97 8.67; Ni 4.29 2.76 7.73; Ni 4.29 1.86 -8.14; Al 2.86 0.03 -8.96; Al -2.87 0.03 -8.96; Ni 1.43 -3.59 8.60; Ni -1.43 -3.59 8.60; Ni 1.43 -0.86 9.54; Ni -1.43 -0.86 9.54; Ni 1.43 4.52 -8.91; Ni -1.43 4.52 -8.91; Ni 1.43 -1.74 -9.87; Ni -1.43 -1.74 -9.87; Al 0.00 3.65 9.53; Ni 4.29 -3.59 8.59; Al 0.00 2.75 -10.02; Ni 4.29 -0.85 9.54; Al 2.86 3.65 9.53; Al -2.87 3.65 9.53; Al 0.00 -2.68 10.42; Al 2.86 2.75 -10.02; Al -2.87 2.75 -10.02; Ni 1.43 1.87 10.53; Ni -1.43 1.87 10.53; Ni 1.43 0.89 -10.70; Ni -1.43 0.89 -10.70; Ni 4.29 4.52 -8.91; Ni 4.29 -1.74 -9.87; Al 2.86 -2.68 10.42; Al -2.87 -2.68 10.42; Al 0.00 -3.60 -10.60; Al 0.00 0.04 11.35; Ni 4.29 1.87 10.53; Al 2.86 -3.60 -10.60; Al -2.87 -3.60 -10.60; Ni 4.29 0.89 -10.70; Al 2.86 0.04 11.35; Al -2.87 0.04 11.35; Al 0.00 -0.91 -11.88; Al 2.86 -0.91 -11.88; Al -2.87 -0.91 -11.88; Ni 1.43 4.52 11.30; Ni -1.44 4.52 11.30; Ni 1.43 -1.73 12.26; Ni -1.43 -1.73 12.26; Ni 1.43 3.76 -11.88; Ni -1.43 3.76 -11.88; Al 0.00 2.75 12.41; Ni 4.29 4.52 11.30; Al 2.86 2.75 12.41; Al -2.87 2.75 12.41; Ni 4.29 -1.73 12.26; Ni 1.43 0.89 -13.06; Ni -1.43 0.89 -13.06; Ni 4.29 3.76 -11.88; Al 0.00 -3.60 12.99; Ni 4.29 0.89 -13.06; Al 2.86 -3.60 12.99; Al -2.87 -3.60 12.99"}, "run_times": ["relaxations with the learned potential PET-MAD, which propose the guest's sites, 3 runs (128 to 168 atoms): 68 to 151 s each on 16 vCPUs (AMD EPYC).", "r²SCAN relaxation, 8 runs (128 to 168 atoms): 86 to 298 s each on 8 vCPUs (AMD EPYC).", "r²SCAN single point, with a search for lower electronic states, in the DFT code, 6 runs (128 to 168 atoms): 30 to 107 s each on one H200.", "r²SCAN single point, with a search for lower electronic states, in the DFT code, 4 runs (128 to 168 atoms): 35 to 107 s each on one H100.", "PBEsol stresses of the perfect crystal, for its lattice, in the DFT code (2 atoms): 5 s on 16 vCPUs (AMD EPYC).", "PBEsol single point, with a search for lower electronic states, in the DFT code, 6 runs (128 to 168 atoms): 21 to 40 s each on one H200.", "PBEsol single point, with a search for lower electronic states, in the DFT code (128 atoms): 56 s on 16 vCPUs (AMD EPYC).", "RPBE stresses of the perfect crystal, for its lattice, in the DFT code (2 atoms): 7 s on 16 vCPUs (AMD EPYC).", "RPBE single point, with a search for lower electronic states, in the DFT code (128 atoms): 18 s on one H100.", "RPBE single point, with a search for lower electronic states, in the DFT code (128 atoms): 88 s on 16 vCPUs (AMD EPYC).", "RPBE single point, with a search for lower electronic states, in the DFT code, 5 runs (168 atoms): 21 to 38 s each on one H200.", "r²SCAN relaxation, 2 runs (168 atoms): 24 to 32 s each on one H200.", "r²SCAN relaxation, 3 runs (168 atoms): 909 to 1,104 s each on 16 vCPUs (AMD EPYC)."]}